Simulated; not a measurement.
{"formula": "CsAg2F7", "space_group": "C2/c", "property": "band gap", "method": {"name": "HSE06, without phonons or spin–orbit coupling, but for the values that name the coupling", "program": "dft", "known_error": "In our one test on a compound with trivalent Cu, Ag or Au, the mixed-valent AgO, HSE06's gap was a few tenths of an eV narrower than the measured one, though it often overstates other metals' gaps between d levels."}, "notes": ["If this gap lies between the filled and the empty d levels of Ag, excitations within that shell can absorb light far below it.", "HSE06's band edges were sought on its k-mesh, at points where the ground state's bands lie at or near their edges, and where its own levels pointed to a narrower gap. So a place that symmetry doesn't fix is usually taken from those bands, and is only rough.", "Coordinates of k are in the reciprocal axes of the conventional cell."], "structure": {"cell": {"a": 11.32, "b": 10.771, "c": 6.728, "beta": 120.16}, "sites": [["Cs", "4e", 0, 0.1919, 0.25], ["Ag", "8f", 0.1828, 0.3962, 0.865], ["F", "4e", 0, 0.6837, 0.25], ["F", "8f", 0.1404, 0.0359, 0.0284], ["F", "8f", 0.1285, 0.4591, 0.4639], ["F", "8f", 0.2376, 0.2474, 0.7739]], "relaxed_in": "r²SCAN", "starting_structure": "a guess, made by putting other elements into another crystal's structure, and relaxing or resizing it with learned potentials"}, "values": {"band_gap_eV": 3.04, "gap_type": "indirect", "valence_top_at": "Γ", "conduction_bottom_at": "near k = (0.49, 0, −0.04)", "least_direct_gap_eV": 3.09, "least_direct_gap_at": "near k = (0.35, 0.03, −0.03)", "band_gap_with_spin_orbit_eV": 3.03}, "ground_state": {"method": "r²SCAN", "program": "dft", "energy_above_hull_meV_per_atom": 0, "band_gap_eV": 1.48, "magnetic_order": "none"}, "notes_on_the_results": {"notes": ["At their nearest, the two edges' k-points lie 0.30 Å⁻¹ apart.", "The gap with spin–orbit coupling is HSE06's, less the 0.01 eV that the coupling takes from the gap in r²SCAN on this structure.", "In hindsight, the test on AgO probably shows no error of HSE06's."]}, "run_times": {"this_property": ["HSE06 single point with band energies (20 atoms, 45 k-points, bands at 7 k-points): 68 s on 16 vCPUs (Intel Xeon).", "r²SCAN+SOC single point with band energies (20 atoms, 32 k-points, with a search for the band edges over many further k-points): 23 s on 16 vCPUs (Intel Xeon).", "Together these used 24 vCPU-minutes.", "Of these, the runs added for a study of the band edges with spin–orbit coupling (methods run: r²SCAN+SOC) used 6.1 vCPU-minutes.", "A calculation may also rest on runs that weren't added for it."]}}